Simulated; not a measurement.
{"formula": "BaSrSb4", "space_group": "Pm", "property": "plasma frequency and Fermi velocity", "method": {"name": "r²SCAN+rVV10", "program": "The DFT code and BoltzTraP2 26.3.1", "known_error": "In our tests on 28 metals, its plasma frequencies missed the measured ones by 13% in the median and were mostly too high, most of all in the magnets Fe and FeSn, at 1.7 and 2.6 times the measured."}, "notes": ["The sums over the Fermi surface are at 300 K, without spin–orbit coupling. The plasma frequency is Drude's, unscreened. All electrons are taken to have one mean free path λ, which isn't calculated. Correlations that make electrons heavier are left out."], "caution": "Some of these results are doubtful; see the notes after them.", "structure": {"cell": {"a": 5.012, "b": 4.352, "c": 9.418, "beta": 101.32}, "sites": [["Ba", "1a", 0, 0, 0], ["Sr", "1b", 0.183, 0.5, 0.4295], ["Sb", "1a", 0.4063, 0, 0.726], ["Sb", "1a", 0.6508, 0, 0.3387], ["Sb", "1b", 0.5478, 0.5, 0.1279], ["Sb", "1b", 0.7682, 0.5, 0.6864]], "relaxed_in": "r²SCAN+rVV10", "starting_structure": "a calculated one from the Open Quantum Materials Database"}, "values": {"plasma_frequency_eV": 0.62, "rms_fermi_velocity_1e5_m_per_s": 3.09, "resistivity_times_mean_free_path_1e-16_ohm_m2": 442, "lowest_plasma_frequency_eV": 0.4, "highest_plasma_frequency_eV": 0.75, "resistivity_times_mean_free_path_along_best_axis_1e-16_ohm_m2": 330, "resistivity_times_mean_free_path_along_worst_axis_1e-16_ohm_m2": 989}, "ground_state": {"method": "r²SCAN+rVV10", "program": "dft", "energy_above_hull_meV_per_atom": 3, "magnetic_order": "none"}, "notes_on_the_results": {"notes": ["The plasma frequency is 0.75 eV along b, 0.66 along a and 0.40 normal to the ab plane, with a root mean square of 0.62. On their own k-mesh, these sums have 0.053 states per eV and atom at the Fermi level.", "The resistivity times λ is 330 × 10⁻¹⁶ Ω m² at 2° from a, 365 along b and 989 at 2° from the normal to the ab plane, with a harmonic mean of 442.", "A check of the slopes at some points suggests that the interpolation makes the plasma frequency about 3% too low.", "In this method it has few carriers, whose number rests on a slight overlap of the bands, so these figures are only rough.", "The remaining notes are on the crystal's structure and ground state.", "The ground state's bands, in r²SCAN+rVV10, touch or overlap only slightly, and that functional can close a real gap."]}, "run_times": {"this_property": ["r²SCAN+rVV10 single point with band energies, 18 runs (6 atoms, 224 k-points): from 11 s (bands at 112 k-points) to 73 s (bands at 2,722 k-points) on 16 vCPUs (AMD EPYC), summing to 12 min.", "BoltzTraP2, band interpolation and Boltzmann transport, 4 runs (6 atoms): from 3 s (4 bands, 112 irreducible k-points) to 24 s (5 bands, 2,096 irreducible k-points) on 4 vCPUs (AMD EPYC), summing to 35 s.", "BoltzTraP2, band interpolation and Boltzmann transport, 2 runs (6 atoms, 5 bands): 88 s (5,874 irreducible k-points) and 26 min (16,335 irreducible k-points) on 32 vCPUs.", "Together these used 18 vCPU-hours."]}}